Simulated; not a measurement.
{"formula": "AuScSnS3", "space_group": "Cmcm", "property": "Bader charges", "method": {"name": "r²SCAN, with Bader's analysis of the density", "program": "our DFT code", "known_error": "In our tests on over 100 crystals, our DFT code's and VASP's mean charges of an element differed by 0.01 e in the median, and by about 0.3 e at most, in perchlorates, where our DFT code's match a calculation with all the electrons."}, "notes": ["Sites are numbered by element in the order of the structure's list, and are given only where an element's atoms differ by 0.05 e or more.", "A Bader charge is not an oxidation state: in a salt it's usually smaller, and in an alloy it also counts how the atoms share the space.", "Our own script averages the atoms' charges, and gives any maximum of the density on a bond between two like atoms of a non-metal or metalloid to those atoms.", "The values leave out spin–orbit coupling."], "structure": {"cell": {"a": 3.824, "b": 14.033, "c": 10.025}, "sites": [["Au", "4c", 0, 0.3421, 0.25], ["Sc", "4a", 0, 0, 0], ["Sn", "4c", 0, 0.6839, 0.25], ["S", "4c", 0, 0.0511, 0.25], ["S", "8f", 0, 0.3751, 0.0216]], "relaxed_in": "r²SCAN", "starting_structure": "a calculated one from the Open Quantum Materials Database"}, "values": {"mean_charges_e": {"Au": 0.0, "Sc": 1.89, "Sn": 1.17, "S": -1.02}, "charges_of_unlike_sites_e": {"S1": -1.11, "S2": -0.98}, "mean_basin_volumes_Å3": {"Au": 24.5, "Sc": 10.3, "Sn": 20.7, "S": 26.3}}, "ground_state": {"method": "r²SCAN", "program": "our DFT code", "energy_above_hull_meV_per_atom": 39, "magnetic_order": "none"}, "notes_on_the_results": {"notes": ["The remaining notes are on the crystal's structure and ground state.", "The crystal's relaxation began in space group Pnma with 24 atoms in the primitive cell, and ended within 0.03 Å of the higher symmetry of space group Cmcm.", "At its size, the gap in r²SCAN is typically 20 to 40% too narrow, by our tests, and can be under half the real one."]}, "run_times": {"this_property": ["Our DFT code, r²SCAN single point with Bader charges (12 atoms, 144 k-points): 43 s on 4 vCPUs (Intel Xeon)."]}}